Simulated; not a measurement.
{"formula": "Y6As3P2S", "space_group": "C2/m", "property": "plasma frequency and Fermi velocity", "method": {"name": "r²SCAN", "program": "The DFT code and BoltzTraP2 26.3.1", "known_error": "In our tests on 28 metals, its plasma frequencies missed the measured ones by 13% in the median and were mostly too high, most of all in the magnets Fe and FeSn, at 1.7 and 2.6 times the measured."}, "notes": ["BoltzTraP2 interpolated the bands from 205 irreducible k-points. The sums over the Fermi surface are at 300 K, without spin–orbit coupling. The plasma frequency is Drude's, unscreened. All electrons are taken to have one mean free path λ, which isn't calculated. Correlations that make electrons heavier are left out."], "structure": {"cell": {"a": 17.652, "b": 4.053, "c": 8.101, "beta": 103.26}, "sites": [["Y", "4i", 0.1675, 0, 0.5883], ["Y", "4i", 0.1684, 0, 0.08], ["Y", "4i", 0.4983, 0, 0.2474], ["As", "2a", 0, 0, 0], ["As", "4i", 0.3348, 0, 0.6658], ["P", "4i", 0.3342, 0, 0.1685], ["S", "2c", 0, 0, 0.5]], "relaxed_in": "r²SCAN", "starting_structure": "a calculated one from the Alexandria database"}, "values": {"plasma_frequency_eV": 3.33, "rms_fermi_velocity_1e5_m_per_s": 7.86, "resistivity_times_mean_free_path_1e-16_ohm_m2": 36.0, "lowest_plasma_frequency_eV": 2.9, "highest_plasma_frequency_eV": 3.61, "resistivity_times_mean_free_path_along_best_axis_1e-16_ohm_m2": 31.7, "resistivity_times_mean_free_path_along_worst_axis_1e-16_ohm_m2": 45.1}, "ground_state": {"method": "r²SCAN", "program": "dft", "energy_above_hull_meV_per_atom": 8, "magnetic_order": "none"}, "notes_on_the_results": {"notes": ["The plasma frequency is 3.61 eV along b, 3.43 at 2° from the normal to the ab plane and 2.90 at 2° from a, with a root mean square of 3.33. On their own k-mesh, these sums have 0.16 states per eV and atom at the Fermi level.", "The resistivity times λ is 31.7 × 10⁻¹⁶ Ω m² along b, 33.9 normal to the ab plane and 45.1 along a, with a harmonic mean of 36.0."]}, "run_times": {"this_property": ["r²SCAN single point with band energies, 3 runs (12 atoms, 160 k-points): from 10 s (bands at 82 k-points) to 22 s (bands at 320 k-points) on 16 vCPUs (AMD EPYC), summing to 47 s.", "BoltzTraP2, band interpolation and Boltzmann transport, 2 runs (12 atoms, 3 bands): 3 s (82 irreducible k-points) and 4 s (205 irreducible k-points) on 4 vCPUs (AMD EPYC).", "Together these used 13 vCPU-minutes."]}}